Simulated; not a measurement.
{"series": "Monolayers with Te on the site of an anion beside a vacancy on the site of an anion in the same plane of atoms", "what_changes": "the host", "about": "These values are gathered from the members' own records, and the series may have further members that aren't given here. A pair of members is compared in the methods that have both. The methods disagree on it if two put it in opposite orders, each by more than any stated margin, and it's otherwise too close to tell if one is within that margin. Signs are counted likewise. A percentage is null where the mean size is within the margin. Agreement between methods doesn't show that they're right.", "quantities": [{"quantity": "the neutral defect's formation energy, with every element from its own phase, in eV", "methods_and_checks": ["Plane-wave DFT, of single defects or pairs in free-standing monolayers, in cells of 72 to 252 sites at Γ, with no spin–orbit coupling. Each charge's lowest shape and spin was searched for, and charged cells are corrected to a lone defect. HSE06, r²SCAN+rVV10 and rev-vdW-DF2 are relaxed on their own lattices. The screened hybrid, whose exact exchange follows the sheet's screening, is a single point on HSE06's structure. X_Y is X on a site of Y, v a vacancy, ad an adatom and i an interstitial. The levels missed their lab check, by about 15% of the gap against 12 that were measured on substrates, and ordered those no better than chance. HSE06's type of doping was right in 24 of 26 cases. No formation energy was checked against a measurement."], "members": [{"member": "Te_S–v_S in MoS₂", "HSE06": 3.91, "r²SCAN+rVV10": 4.05, "rev-vdW-DF2": 3.91}, {"member": "Te_S–v_S in WS₂", "HSE06": 4.27, "r²SCAN+rVV10": 4.41, "rev-vdW-DF2": 4.23}, {"member": "Te_Se–v_Se in WSe₂", "HSE06": 3.72, "r²SCAN+rVV10": 3.74, "rev-vdW-DF2": 3.47}, {"member": "Te_Se–v_Se in MoSe₂", "HSE06": 3.54, "r²SCAN+rVV10": 3.58, "rev-vdW-DF2": 3.34}, {"member": "Te_Se–v_Se in InSe", "HSE06": 2.87, "r²SCAN+rVV10": 2.83, "rev-vdW-DF2": 2.38}, {"member": "Te_S–v_S in HfS₂", "note": "A carrier spreads over the cell, so this value depends on the cell's size. In r²SCAN+rVV10 it moves by +0.24 eV from Γ to the zone's boundary. At the charge 0, r²SCAN+rVV10 has another shape or spin than HSE06, and rev-vdW-DF2 starts from that.", "HSE06": 5.2, "r²SCAN+rVV10": 5.21, "rev-vdW-DF2": 4.57}, {"member": "Te_Se–v_Se in ZrSe₂", "note": "A carrier spreads over the cell, so this value depends on the cell's size. In r²SCAN+rVV10 it moves by +0.25 eV from Γ to the zone's boundary.", "HSE06": 3.67, "r²SCAN+rVV10": 3.62, "rev-vdW-DF2": 2.97}, {"member": "Te_Se–v_Se in PtSe₂", "note": "The defect overlaps its images, so this value depends on the cell's size. In r²SCAN+rVV10 it moves by +0.13 eV from Γ to the zone's boundary.", "HSE06": 2.17, "r²SCAN+rVV10": 2.19, "rev-vdW-DF2": 1.93}, {"member": "Te_S–v_S in SnS₂", "HSE06": 2.47, "r²SCAN+rVV10": 2.77, "rev-vdW-DF2": 2.19}], "agreement": {"margin": 0.1, "all methods": {"on_each_member's_sign": {"agree": 9, "disagree": 0}, "on_each_pair's_order": {"agree": 33, "disagree": 1, "too_close_to_tell": 2}}, "r²SCAN+rVV10 against HSE06": {"on_each_member's_sign": {"agree": 9, "disagree": 0}, "on_each_pair's_order": {"agree": 33, "disagree": 0, "too_close_to_tell": 3}, "mean_difference": 0.0644, "mean_absolute_difference_as_percent_of_the_mean_size": 2.4, "mean_absolute_difference_in_changes_between_members_as_percent_of_their_mean_size": 11.2}, "rev-vdW-DF2 against HSE06": {"on_each_member's_sign": {"agree": 9, "disagree": 0}, "on_each_pair's_order": {"agree": 34, "disagree": 1, "too_close_to_tell": 1}, "mean_difference": -0.314, "mean_absolute_difference_as_percent_of_the_mean_size": 8.9, "mean_absolute_difference_in_changes_between_members_as_percent_of_their_mean_size": 26.2}}}, {"quantity": "the (+1/0) level, in eV above the middle of each method's own gap", "methods_and_checks": ["Plane-wave DFT, of single defects or pairs in free-standing monolayers, in cells of 72 to 252 sites at Γ, with no spin–orbit coupling. Each charge's lowest shape and spin was searched for, and charged cells are corrected to a lone defect. HSE06, r²SCAN+rVV10 and rev-vdW-DF2 are relaxed on their own lattices. The screened hybrid, whose exact exchange follows the sheet's screening, is a single point on HSE06's structure. X_Y is X on a site of Y, v a vacancy, ad an adatom and i an interstitial. The levels missed their lab check, by about 15% of the gap against 12 that were measured on substrates, and ordered those no better than chance. HSE06's type of doping was right in 24 of 26 cases. No formation energy was checked against a measurement."], "members": [{"member": "Te_S–v_S in MoS₂", "note": "HSE06's gap is 2.22 eV.", "HSE06": -1.3, "screened hybrid": -1.28}, {"member": "Te_S–v_S in WS₂", "note": "No such level was found in or near the gap."}, {"member": "Te_Se–v_Se in WSe₂", "note": "No such level was found in or near the gap."}, {"member": "Te_Se–v_Se in MoSe₂", "note": "No such level was found in or near the gap."}, {"member": "Te_Se–v_Se in InSe", "note": "HSE06's gap is 2.27 eV.", "HSE06": -0.78, "screened hybrid": -0.78, "r²SCAN+rVV10": -0.94, "rev-vdW-DF2": -0.73}, {"member": "Te_S–v_S in HfS₂", "note": "HSE06's gap is 2.18 eV. A carrier spreads over the cell, so this is a shallow, band-like level whose depth is mostly set by the cell's size, above all in the screened hybrid. In r²SCAN+rVV10 it moves by +0.09 eV from Γ to the zone's boundary. At the charge 0, r²SCAN+rVV10 has another shape or spin than HSE06, and rev-vdW-DF2 starts from that.", "HSE06": 0.81, "screened hybrid": 0.83, "r²SCAN+rVV10": 0.58, "rev-vdW-DF2": 0.39}, {"member": "Te_Se–v_Se in ZrSe₂", "note": "HSE06's gap is 1.21 eV. A carrier spreads over the cell, so this is a shallow, band-like level whose depth is mostly set by the cell's size, above all in the screened hybrid. In r²SCAN+rVV10 it moves by +0.02 eV from Γ to the zone's boundary.", "HSE06": 0.42, "screened hybrid": 0.4, "r²SCAN+rVV10": 0.27, "rev-vdW-DF2": 0.09}, {"member": "Te_Se–v_Se in PtSe₂", "note": "HSE06's gap is 1.98 eV.", "HSE06": -0.68, "screened hybrid": -0.67, "r²SCAN+rVV10": -0.73, "rev-vdW-DF2": -0.68}, {"member": "Te_S–v_S in SnS₂", "note": "HSE06's gap is 2.52 eV.", "HSE06": 0.1, "screened hybrid": 0.12, "r²SCAN+rVV10": 0.03, "rev-vdW-DF2": -0.08}], "agreement": {"margin": 0.1, "all methods": {"on_each_member's_sign": {"agree": 4, "disagree": 0, "too_close_to_tell": 2}, "on_each_pair's_order": {"agree": 14, "disagree": 0, "too_close_to_tell": 1}}, "screened hybrid against HSE06": {"on_each_member's_sign": {"agree": 5, "disagree": 0, "too_close_to_tell": 1}, "on_each_pair's_order": {"agree": 14, "disagree": 0, "too_close_to_tell": 1}, "mean_difference": 0.00833, "mean_absolute_difference_as_percent_of_the_mean_size": 2.2, "mean_absolute_difference_in_changes_between_members_as_percent_of_their_mean_size": 1.8}, "r²SCAN+rVV10 against HSE06": {"on_each_member's_sign": {"agree": 4, "disagree": 0, "too_close_to_tell": 1}, "on_each_pair's_order": {"agree": 9, "disagree": 0, "too_close_to_tell": 1}, "mean_difference": -0.132, "mean_absolute_difference_as_percent_of_the_mean_size": 23.7, "mean_absolute_difference_in_changes_between_members_as_percent_of_their_mean_size": 10.5}, "rev-vdW-DF2 against HSE06": {"on_each_member's_sign": {"agree": 3, "disagree": 0, "too_close_to_tell": 2}, "on_each_pair's_order": {"agree": 9, "disagree": 0, "too_close_to_tell": 1}, "mean_difference": -0.176, "mean_absolute_difference_as_percent_of_the_mean_size": 35.1, "mean_absolute_difference_in_changes_between_members_as_percent_of_their_mean_size": 29.7}}}, {"quantity": "the (0/-1) level, in eV above the middle of each method's own gap", "methods_and_checks": ["Plane-wave DFT, of single defects or pairs in free-standing monolayers, in cells of 72 to 252 sites at Γ, with no spin–orbit coupling. Each charge's lowest shape and spin was searched for, and charged cells are corrected to a lone defect. HSE06, r²SCAN+rVV10 and rev-vdW-DF2 are relaxed on their own lattices. The screened hybrid, whose exact exchange follows the sheet's screening, is a single point on HSE06's structure. X_Y is X on a site of Y, v a vacancy, ad an adatom and i an interstitial. The levels missed their lab check, by about 15% of the gap against 12 that were measured on substrates, and ordered those no better than chance. HSE06's type of doping was right in 24 of 26 cases. No formation energy was checked against a measurement."], "members": [{"member": "Te_S–v_S in MoS₂", "note": "HSE06's gap is 2.22 eV.", "HSE06": 0.62, "screened hybrid": 0.66, "r²SCAN+rVV10": 0.65, "rev-vdW-DF2": 0.71}, {"member": "Te_S–v_S in WS₂", "note": "HSE06's gap is 2.36 eV.", "HSE06": 0.79, "screened hybrid": 0.79, "r²SCAN+rVV10": 0.79, "rev-vdW-DF2": 0.79}, {"member": "Te_Se–v_Se in WSe₂", "note": "HSE06's gap is 2.08 eV.", "HSE06": 0.64, "screened hybrid": 0.65, "r²SCAN+rVV10": 0.65, "rev-vdW-DF2": 0.67}, {"member": "Te_Se–v_Se in MoSe₂", "note": "HSE06's gap is 1.98 eV.", "HSE06": 0.44, "screened hybrid": 0.5, "r²SCAN+rVV10": 0.52, "rev-vdW-DF2": 0.59}, {"member": "Te_Se–v_Se in InSe", "note": "HSE06's gap is 2.27 eV.", "HSE06": 1.01, "screened hybrid": 0.95, "r²SCAN+rVV10": 0.9, "rev-vdW-DF2": 0.98}, {"member": "Te_S–v_S in HfS₂", "note": "No such level was found in or near the gap."}, {"member": "Te_Se–v_Se in ZrSe₂", "note": "No such level was found in or near the gap."}, {"member": "Te_Se–v_Se in PtSe₂", "note": "HSE06's gap is 1.98 eV.", "HSE06": 0.56, "screened hybrid": 0.63, "r²SCAN+rVV10": 0.69, "rev-vdW-DF2": 0.74}, {"member": "Te_S–v_S in SnS₂", "note": "HSE06's gap is 2.52 eV.", "HSE06": 1.3, "screened hybrid": 1.29, "r²SCAN+rVV10": 1.14, "rev-vdW-DF2": 0.97}], "agreement": {"margin": 0.1, "all methods": {"on_each_member's_sign": {"agree": 7, "disagree": 0}, "on_each_pair's_order": {"agree": 14, "disagree": 0, "too_close_to_tell": 7}}, "screened hybrid against HSE06": {"on_each_member's_sign": {"agree": 7, "disagree": 0}, "on_each_pair's_order": {"agree": 18, "disagree": 0, "too_close_to_tell": 3}, "mean_difference": 0.0157, "mean_absolute_difference_as_percent_of_the_mean_size": 4.7, "mean_absolute_difference_in_changes_between_members_as_percent_of_their_mean_size": 15.6}, "r²SCAN+rVV10 against HSE06": {"on_each_member's_sign": {"agree": 7, "disagree": 0}, "on_each_pair's_order": {"agree": 17, "disagree": 0, "too_close_to_tell": 4}, "mean_difference": -0.00286, "mean_absolute_difference_as_percent_of_the_mean_size": 9.7, "mean_absolute_difference_in_changes_between_members_as_percent_of_their_mean_size": 35.1}, "rev-vdW-DF2 against HSE06": {"on_each_member's_sign": {"agree": 7, "disagree": 0}, "on_each_pair's_order": {"agree": 14, "disagree": 0, "too_close_to_tell": 7}, "mean_difference": 0.0129, "mean_absolute_difference_as_percent_of_the_mean_size": 15.1, "mean_absolute_difference_in_changes_between_members_as_percent_of_their_mean_size": 54.2}}}]}